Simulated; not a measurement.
{"formula": "Cu2MgGeTe4", "space_group": "I-42m", "property": "orbital make-up of the electronic states", "method": {"name": "r²SCAN+rVV10, with Löwdin's projections of the states", "program": "our DFT code", "known_error": "In our tests on 61 crystals, our DFT code and VASP agreed within 0.05 eV on a centre and 1 point on a share nine times in ten, but another choice of orbitals often changes a share by 10 to 60% of itself, and typically moves a centre by 0.1 eV, or by 0.3 for an early metal's d and 0.7 for a metal's p."}, "notes": ["Our DFT code projects the states on free atoms' orbitals, made orthogonal by Löwdin's method, and our own script averages over energy, so counts and shares are approximate.", "A shell's centre is the mean energy of the middle 80% of its filled states, over all its element's atoms, and its marks are the means around their 10% and 90% points. Its count includes its share of the bonds, so a formally empty shell has one too.", "Energies are from the valence-band top, and states are counted down to −12 eV, or −17 for Ge 4s, Ge 4p, Te 5s and Te 5p. A shell may have gaps between its marks, so its centre is a mean and needn't be a level. Weight in a distant band can pull a mark far out, and the centre too.", "The shares of the highest filled and the lowest empty state are means over any states that are degenerate with them. Those within 0.3 eV can differ, since a flatter band nearby can outweigh that state.", "The rest of the states lies in shells that aren't named, such as most elements' outer s, or in no orbital, as between the atoms. Most metals' empty p shells aren't projected on, so their neighbours' counts and shares take in part of that weight.", "These states are calculated without spin–orbit coupling, which would split Te 5p, and could mix or swap the make-up of the band edges.", "The remaining notes are on the crystal's structure and ground state.", "The ground state's two gaps alone don't show whether spin–orbit coupling has inverted the bands.", "r²SCAN+rVV10 puts Cu's and Ag's filled d levels too high, so such a compound's gap is typically 0.6 to 1.1 eV too narrow, and can close.", "With spin–orbit coupling a gap in r²SCAN+rVV10 is usually too narrow, unless the bands are inverted, so it needn't be nearer the real one than the gap without."], "values": {"filled_shells": {"Cu 3d": {"electrons_per_atom": 9.8, "centre_eV": -2.35, "lower_mark_eV": -3.5, "upper_mark_eV": -1.1}, "Ge 4s": {"electrons_per_atom": 1.5, "centre_eV": -9.67, "lower_mark_eV": -12.9, "upper_mark_eV": -5.7}, "Ge 4p": {"electrons_per_atom": 2.4, "centre_eV": null, "lower_mark_eV": null, "upper_mark_eV": -1.8}, "Te 5s": {"electrons_per_atom": 1.8, "centre_eV": -11.66, "lower_mark_eV": -12.8, "upper_mark_eV": -7.7}, "Te 5p": {"electrons_per_atom": 4.6, "centre_eV": -3.19, "lower_mark_eV": -5.3, "upper_mark_eV": -0.9}}, "shares_within_0.3_eV_of_the_valence_band_top_percent": {"Te 5p": 63, "Cu 3d": 31, "Ge 4p": 1, "Te 5s": 1, "the rest": 3}, "shares_within_0.3_eV_of_the_conduction_band_bottom_percent": {"Te 5p": 58, "Ge 4s": 23, "Cu 3d": 5, "Te 5s": 4, "the rest": 10}, "shares_of_the_highest_filled_state_percent": {"Te 5p": 63, "Cu 3d": 30, "Te 5s": 2, "Ge 4p": 1, "the rest": 4}, "shares_of_the_lowest_empty_state_percent": {"Te 5p": 53, "Ge 4s": 24, "Cu 3d": 6, "Te 5s": 5, "the rest": 12}}, "structure": {"cell": {"a": 6.142, "c": 11.887}, "sites": [["Cu", "4d", 0, 0.5, 0.25], ["Mg", "2a", 0, 0, 0], ["Ge", "2b", 0, 0, 0.5], ["Te", "8i", 0.2379, 0.2379, 0.3636]], "relaxed_in": "r²SCAN+rVV10", "starting_structure": "a calculated one from the Alexandria database"}, "ground_state": {"method": "r²SCAN+rVV10", "program": "our DFT code", "energy_above_hull_meV_per_atom": 31, "magnetic_order": "none"}, "notes_on_the_results": {"notes": ["Part of Ge 4p lies far down, among the s bands, which pull its lower mark down to −11.7 eV, and can pull its centre too, which comes out at −5.00 eV, so neither is given as a value."]}, "run_times": {"this_property": ["Our DFT code, r²SCAN+rVV10 single point with density of states (8 atoms, 6×6×6 k-mesh, 10×10×10 k-mesh for the density of states): 31 s on 16 vCPUs (AMD EPYC)."]}}